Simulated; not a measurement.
{"material": "amorphous Si₅₈Zn₃₃Sr₉ oxide", "nominal_atomic_percent": {"O": 61.24, "Si": 22.48, "Sr": 3.49, "Zn": 12.79}, "how_its_cells_were_made": "The learned potential PET-MAD-S 1.6 cooled 6 melts of about 100 atoms (starting temperature 3600 to 4300 K) at 79 to 95 K/ps, with its pressure corrected to DFT's, to 45% of their starting temperature, and then to 300 K in a few ps. VASP, in r²SCAN+rVV10 without spin, then relaxed each glass's atoms and volume at 0 K. Springs kept the hot anions from pairing. So fast a quench leaves more disorder than a real glass has, and the composition may really crystallise or unmix.", "cell": "Number 3 of 6. One cell's values scatter about the glass's.", "atoms_in_the_cell": {"O": 62, "Si": 23, "Sr": 3, "Zn": 13}, "structure": {"method": "A learned potential's quench, last relaxed in r²SCAN+rVV10 by our DFT code.", "cubic_cell_side_angstrom": 11.105, "positions_angstrom": {"O": [[8.99, 2.96, 1.86], [7.23, 8.95, 6.42], [3.33, 8.94, 7.0], [4.66, 10.62, 10.15], [8.93, 5.16, 9.42], [2.17, 3.98, 1.18], [9.84, 10.21, 0.12], [4.37, 10.33, 2.15], [10.85, 5.18, 7.24], [5.95, 4.14, 6.16], [2.7, 0.06, 5.71], [8.32, 10.7, 4.87], [0.23, 10.76, 6.38], [9.43, 7.32, 10.98], [2.41, 2.45, 10.23], [2.7, 7.74, 1.39], [2.88, 8.65, 9.57], [7.81, 0.58, 10.73], [6.85, 5.72, 8.0], [0.87, 1.39, 4.32], [3.35, 8.72, 3.91], [1.16, 9.34, 2.55], [6.89, 1.42, 6.13], [4.87, 0.04, 7.03], [8.79, 0.34, 2.14], [0.27, 6.14, 9.73], [2.02, 10.61, 11.01], [7.79, 8.33, 3.84], [2.67, 11.03, 8.45], [4.74, 3.94, 8.36], [2.39, 1.53, 1.82], [5.5, 7.97, 2.68], [7.34, 3.2, 8.4], [9.45, 1.42, 6.56], [7.22, 8.78, 8.97], [10.9, 0.82, 8.72], [5.9, 7.25, 10.78], [1.66, 4.13, 4.06], [9.26, 2.82, 10.3], [4.17, 5.28, 0.21], [1.55, 7.16, 7.78], [10.23, 4.86, 0.57], [1.58, 6.8, 3.64], [6.53, 3.84, 3.71], [7.28, 9.55, 1.0], [4.73, 3.33, 1.78], [6.64, 1.65, 2.51], [6.95, 4.0, 10.87], [5.77, 9.95, 4.43], [3.66, 5.41, 2.9], [6.43, 6.26, 4.54], [8.43, 4.78, 5.53], [7.4, 6.31, 2.01], [4.14, 6.75, 8.25], [4.43, 2.07, 4.04], [3.23, 5.77, 5.49], [9.01, 10.3, 7.84], [9.28, 7.63, 7.59], [2.08, 4.67, 8.44], [0.18, 2.34, 0.61], [1.31, 2.07, 6.78], [8.71, 2.05, 4.19]], "Si": [[3.4, 10.54, 7.03], [0.86, 5.74, 8.23], [1.81, 2.48, 0.65], [3.65, 4.53, 1.56], [8.28, 1.11, 5.45], [8.26, 1.76, 2.65], [10.21, 0.21, 7.39], [2.51, 5.51, 4.11], [8.25, 8.81, 7.7], [1.24, 0.81, 5.75], [9.96, 3.28, 0.63], [7.3, 9.45, 4.89], [6.83, 7.14, 3.22], [6.2, 4.27, 7.75], [2.97, 7.84, 8.12], [8.42, 10.68, 0.75], [9.95, 5.91, 10.45], [2.17, 8.13, 2.91], [5.54, 2.74, 3.05], [4.74, 9.26, 3.32], [8.03, 3.81, 9.76], [6.91, 4.78, 4.99], [3.1, 10.28, 9.89]], "Sr": [[0.53, 8.6, 0.17], [6.57, 0.48, 8.61], [10.74, 3.57, 5.36]], "Zn": [[4.24, 7.35, 0.51], [3.43, 4.21, 9.79], [7.69, 8.06, 10.89], [9.76, 0.77, 10.19], [2.4, 2.38, 3.63], [8.93, 5.85, 7.11], [5.94, 7.22, 8.79], [5.57, 10.32, 0.67], [6.41, 5.55, 0.6], [2.31, 10.73, 1.87], [5.18, 0.98, 5.4], [1.57, 1.81, 8.63], [3.59, 5.06, 7.13]]}}, "density": {"method": "The volume that VASP's r²SCAN+rVV10 gave after the learned potential's quench.", "known_error": "It was 4% from the measured density (root mean square) in 45 oxide glasses and dense films.", "g_per_cm3": 3.34}, "thermal_conductivity": {"method": "Calculated by the harmonic theory of Allen and Feldman, in r²SCAN+rVV10 without spin, by our plane-wave PAW DFT code. That relaxed the cell's atoms again at its volume, to 0.003 eV/Å, and found its force constants by perturbation theory, at 500 eV and Γ. They were interpolated to 4×4×4 wavevectors, with the long-ranged forces of the Born charges. A mode's diffusivity sums its couplings to the others by the heat flux, and we gave that sum's delta function a Gaussian's standard deviation of 1.3 meV, which is four spacings of the lower half of the modes. The modes have Bose–Einstein statistics, and the structure is frozen at every temperature. Anharmonicity, the long free paths of sound waves, any electrons' heat and a film's interfaces are left out.", "known_error": "It usually reads low, and it failed its check on films. For about 55 bulk oxide glasses at room temperature, it gave a median 0.8 of the measured value, and 0.65 to 1.1 for eight in ten. About a quarter of those were measured as diffusivities, which we multiplied by our own heat capacities. For 19 oxide and nitride films the median was 0.8 too, but that range was 0.5 to 1.6, and it predicted the changes between one laboratory's films no better than assuming none. In–Zn and In–Ga–Zn oxides read 0.45 to 0.75, and no oxide of Hf or Zr could be checked. Other temperatures are nearly unchecked, and the cold values can be much lower still, as Si₃N₄'s was at 100 K.", "at_300_k_w_per_m_k": 0.612, "along_x_y_and_z_at_300_k_w_per_m_k": [0.636, 0.59, 0.611], "by_temperature_w_per_m_k": {"100 K": 0.346, "150 K": 0.45, "200 K": 0.52, "250 K": 0.572, "300 K": 0.612, "400 K": 0.669, "500 K": 0.705, "600 K": 0.729}}, "dielectric_response": {"method": "Perturbation theory in r²SCAN+rVV10 by our DFT code, on a shifted 2×2×2 mesh, with the ions' part from the harmonic modes at Γ. One soft mode can dominate that part in a cell.", "known_error": "These weren't themselves checked against measurements. In 356 oxide cells both constants were a median 2% above those of a method in VASP, whose static constant erred by about 25% against measured oxides. That one was 1.6 to 1.8 times too high for five of nine films with much La or Zr, and only 0.4 to 0.6 of the four highest measured constants, those of Nb₂O₅, SrTa₂O₆, LaLuO₃ and a bismuth borate.", "electronic_dielectric_constant": 2.62, "static_dielectric_constant": 6.91, "mean_born_charges_e": {"O": -1.69, "Si": 3.11, "Sr": 2.49, "Zn": 2.0}}, "run_times": ["r²SCAN+rVV10 relaxation, perturbation theory with a field and Allen–Feldman sums in our DFT code (101 atoms): 491 s on 16 vCPUs (AMD EPYC)."]}